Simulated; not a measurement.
{"formula": "PbPdPaSe3", "space_group": "P2_1/m", "property": "electric field gradients and quadrupole couplings", "method": {"name": "r²SCAN+rVV10", "program": "dft", "known_error": "In our tests on 74 crystals, none a known magnet or with a U, 83 quadrupole couplings lay typically 10% from the measured ones, but small ones can be far off, and in four salts with nearly degenerate d orbitals Fe's Mössbauer splittings were mostly 1.6 to 3 times too large."}, "notes": ["The gradients are for atoms at rest. Vzz is the tensor's principal value of largest size. A site's number counts its element's sites in the structure's order.", "Spin–orbit coupling is left out, which can move the gradients at and beside Pb and Pa. In our tests it moved some heavy elements' by next to nothing, and Bi's in Bi₂Se₃ by over half.", "We haven't compared a gradient at Pb with measurement, so the known error doesn't cover it.", "The gradients are those of the magnetic state, whose order, uneven filling of the orbitals or slight distortion can give a site a gradient or an asymmetry that the structure's symmetry forbids. Where it makes a site's atoms differ, the largest is given.", "The remaining notes are on the crystal's structure and ground state.", "Few compounds of Pa have been made, so a missing competing phase is likelier than usual.", "A partly filled 5f shell has several states in r²SCAN, and a calculation can end in one that is up to 0.1 eV per atom above the lowest, with another gap and another ranking of the magnetic orders.", "r²SCAN puts the filled 5f levels of protactinium too high and the empty ones too low, so the real gap may be much wider than r²SCAN's.", "The ground state's band edges weren't searched for again with spin–orbit coupling, so its gap with that may be too wide. The ground state's two gaps alone don't show whether spin–orbit coupling has inverted the bands.", "With spin–orbit coupling a gap in r²SCAN+rVV10 is usually too narrow, unless the bands are inverted, so it needn't be nearer the real one than the gap without.", "r²SCAN+rVV10 can choose the wrong magnetic order, or give one to a crystal that really has none."], "caution": "Some of these results are doubtful; see the notes after them.", "structure": {"cell": {"a": 7.755, "b": 4.155, "c": 9.95, "beta": 102.4}, "sites": [["Pb", "2e", 0.1982, 0.25, 0.3346], ["Pd", "2e", 0.0538, 0.25, 0.6066], ["Pa", "2e", 0.6863, 0.25, 0.1596], ["Se", "2e", 0.071, 0.25, 0.8639], ["Se", "2e", 0.5775, 0.25, 0.859], ["Se", "2e", 0.7255, 0.25, 0.4461]], "relaxed_in": "r²SCAN+rVV10", "starting_structure": "a calculated one from the Alexandria database"}, "values": {"sites": {"Pb": {"Vzz_1e21_V_per_m2": -17.2, "asymmetry": 0.67, "Vzz_axis": "at 72° to its shortest bond (to Se)"}, "Pd": {"Vzz_1e21_V_per_m2": null}, "Pa": {"Vzz_1e21_V_per_m2": null}, "Se1": {"Vzz_1e21_V_per_m2": 18.5, "asymmetry": 0.17}, "Se2": {"Vzz_1e21_V_per_m2": 2.76, "asymmetry": 0.54}, "Se3": {"Vzz_1e21_V_per_m2": -13.3, "asymmetry": 0.87}}}, "ground_state": {"method": "r²SCAN+rVV10", "program": "dft", "energy_above_hull_meV_per_atom": 74, "magnetic_order": "antiferromagnetic"}, "notes_on_the_results": {"notes": ["In 10²¹ V/m², Vzz comes out as −3.44 (asymmetry 0.20) at Pd. That isn't given as a value, since it's what is left of large parts that cancel, on which our codes have disagreed.", "In 10²¹ V/m², Vzz comes out as +7.02 (asymmetry 0.79) at Pa. That isn't given as a value, since the f shell may be partly filled, and this calculation can't be relied on for which of its orbitals are filled.", "By Löwdin's projections, Pb's p orbital along the axis of Vzz holds 0.64 electrons, and the two across it 0.52 each on average. These counts move charge from anions to cations, so they compare only between sites with like neighbours, and to about 0.03 electron. In our tests an imbalance of under 0.2 electron followed the gradient poorly.", "Where the asymmetry is near 1, Vzz's sign and axis say little.", "The remaining notes are on the crystal's structure and ground state.", "The ground state's moments on protactinium are the spins alone, without the orbital moments that spin–orbit coupling brings. The real moments on protactinium, and their order, may be quite different, or they may vanish.", "Against the structure on which the magnetic orders were first compared, the lowest one's relaxation strains the crystal by up to 2.6% and shifts atoms by up to 0.09 Å."]}, "run_times": {"this_property": ["r²SCAN+rVV10 single point with electric field gradients (24 atoms, 150 k-points, spin-polarised): 6.8 min on 16 vCPUs (Intel Xeon).", "r²SCAN+rVV10 single point (24 atoms, 150 k-points, spin-polarised): 9.8 min on 16 vCPUs (Intel Xeon).", "Together these used 4.4 vCPU-hours."]}}